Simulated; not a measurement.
{"formula": "Mg3TiRh4", "space_group": "P4/mmm", "property": "relaxed structure and formation energy", "method": {"name": "r²SCAN", "program": "dft", "known_error": "On alloys and other crystals with few anions or none in our tests, it missed measured formation enthalpies by 0.05 eV per atom and volumes by 1.5% on average. Its competing phases and elements may have used any of our builds. Put on one zero, their energies agreed within 0.13 meV per atom in nine of ten, but about one magnetic run in fifty ended in another state."}, "notes": ["A learned potential took the relaxation's first steps, and DFT finished it. No distortion of lower symmetry was looked for, except any that an order of spins or orbitals brings, so the crystal may be unstable against one.", "The hull is built from a list of measured and predicted phases of these elements, in the same method. Most of those were relaxed by a learned potential and then loosely by DFT, which in a few left the potential's cell as it was.", "In our tests the cohesive energies of 22 transition metals missed by 0.4 eV per atom on average, and a compound carries its elements' errors in proportion.", "The states at the Fermi level are averaged over about 0.1 eV.", "A label such as Mg1 counts that element's sites, in the structure's order.", "The formation energy is relative to hcp Mg, ω-Ti (lower in r²SCAN than its usual form) and fcc Rh.", "Our list of phases has no other structure of this formula, so none was compared."], "structure": {"cell": {"a": 4.342, "c": 6.193}, "sites": [["Mg", "1a", 0, 0, 0], ["Mg", "1b", 0, 0, 0.5], ["Mg", "1c", 0.5, 0.5, 0], ["Ti", "1d", 0.5, 0.5, 0.5], ["Rh", "4i", 0, 0.5, 0.2573]], "relaxed_in": "r²SCAN", "before_relaxation": {"source": "a calculated one from the Open Quantum Materials Database", "space_group": "P4/mmm", "cell": {"a": 4.363, "c": 6.201}, "sites": [["Mg", "1a", 0, 0, 0], ["Mg", "1b", 0, 0, 0.5], ["Mg", "1c", 0.5, 0.5, 0], ["Ti", "1d", 0.5, 0.5, 0.5], ["Rh", "4i", 0, 0.5, 0.2577]]}}, "values": {"formation_energy_eV_per_atom": -0.688, "energy_above_hull_meV_per_atom": 1, "cohesive_energy_eV_per_atom": 4.64, "band_gap_eV": 0.0, "states_at_fermi_level_per_eV_per_atom": 0.37, "unenhanced_sommerfeld_coefficient_mJ_per_K2_per_mol_of_atoms": 0.87, "density_g_per_cm3": 7.57, "volume_Å3_per_atom": 14.59, "magnetic_order": "none", "dimensions_of_bonding": 3, "is_polar": false, "nearest_neighbours_Å": {"Mg–Rh": 2.64, "Ti–Rh": 2.64}, "neighbours": {"Mg1": "8 Rh at 2.69 Å and 6 Mg (4 at 3.07 and 2 at 3.10 Å)", "Mg2": "8 Rh at 2.64 Å, 4 Ti at 3.07 Å and 2 Mg at 3.10 Å", "Mg3": "8 Rh at 2.69 Å, 4 Mg at 3.07 Å and 2 Ti at 3.10 Å", "Ti": "8 Rh at 2.64 Å and 6 Mg (4 at 3.07 and 2 at 3.10 Å)", "Rh": "6 Mg (2 at 2.64 and 4 at 2.69 Å), 2 Ti at 2.64 Å and 5 Rh (1 at 3.01 and 4 at 3.07 Å)"}, "lowest_mixture_of_other_formulas": [{"formula": "Mg2TiRh3", "space_group": "Cmmm", "share_of_atoms": 0.5, "formation_energy_eV_per_atom": -0.755, "structure_is_from": "Alexandria"}, {"formula": "Mg5TiRh6", "space_group": "Cmmm", "share_of_atoms": 0.5, "formation_energy_eV_per_atom": -0.624, "structure_is_from": "Alexandria"}], "energy_above_that_mixture_meV_per_atom": 1}, "notes_on_the_results": {"notes": ["The relaxed crystal is itself among the listed phases, one from OQMD.", "No lower state came from starting with parallel or opposed spins."]}, "run_times": {"relaxation_and_ground_state": ["The learned potential PET-MAD, first guess at the structure, which DFT may not use (8 atoms): 15 s on 4 vCPUs (AMD EPYC).", "r²SCAN single point, 10 runs: from 6 s (8 atoms, 256 k-points, light settings) to 55 s (16 atoms, 128 k-points, spin-polarised, light settings) on 4 vCPUs, summing to 3.1 min.", "r²SCAN relaxation (8 atoms, 360 k-points, 5 steps): 21 s on 4 vCPUs (Intel Xeon).", "r²SCAN single point with band energies (8 atoms, 392 k-points, bands at 186 k-points): 20 s on 4 vCPUs (Intel Xeon).", "Together these used 16 vCPU-minutes."]}}